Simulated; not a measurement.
{"material": "amorphous W₅₈B₂₇Ta₁₅", "nominal_atomic_percent": {"B": 27.0, "Ta": 15.0, "W": 58.0}, "how_its_cells_were_made": "The learned potential PET-MAD-S 1.6 cooled 6 melts of about 100 atoms (starting temperature 4500 K) at 120 K/ps, with its pressure corrected to DFT's, to 45% of their starting temperature, and then to 300 K in a few ps. VASP, in r²SCAN at one k-point, without spin, then relaxed each glass's atoms and volume at 0 K. So fast a quench leaves more disorder than a real glass has, and the composition may really crystallise or unmix.", "cell": "Number 2 of 6. One cell's values scatter about the glass's.", "atoms_in_the_cell": {"B": 27, "Ta": 15, "W": 58}, "structure": {"method": "A learned potential's quench, relaxed in r²SCAN by VASP.", "cubic_cell_side_angstrom": 11.139, "positions_angstrom": {"B": [[5.62, 4.61, 2.7], [5.32, 10.65, 8.65], [3.47, 9.04, 10.67], [0.24, 1.64, 2.6], [5.08, 10.48, 1.13], [6.86, 8.99, 4.97], [9.28, 0.06, 11.01], [1.14, 10.86, 9.38], [7.71, 4.8, 6.47], [3.73, 2.09, 10.73], [4.43, 1.39, 1.32], [9.01, 9.86, 7.76], [10.03, 8.16, 8.01], [0.26, 3.2, 7.96], [8.18, 1.2, 4.03], [8.44, 8.22, 2.37], [2.01, 8.66, 6.45], [9.35, 4.63, 2.94], [2.29, 9.22, 3.6], [4.56, 10.78, 6.63], [8.26, 1.99, 8.43], [8.23, 5.88, 9.7], [3.88, 5.29, 8.62], [0.83, 3.32, 11.0], [6.78, 2.15, 9.39], [1.15, 7.03, 10.54], [8.11, 7.85, 4.06]], "Ta": [[10.58, 0.05, 4.38], [5.23, 7.24, 7.9], [4.28, 8.79, 5.2], [7.69, 11.02, 9.18], [5.31, 4.67, 6.74], [2.82, 6.5, 6.9], [7.02, 2.87, 5.24], [1.02, 5.27, 8.89], [2.36, 2.5, 1.55], [3.1, 4.38, 4.68], [3.8, 11.13, 3.12], [6.07, 8.88, 2.71], [7.8, 7.99, 8.79], [5.5, 3.41, 0.67], [10.71, 8.33, 3.9]], "W": [[3.48, 9.29, 8.25], [3.08, 4.28, 10.56], [5.57, 8.99, 10.23], [8.13, 4.75, 0.48], [3.27, 6.97, 10.28], [10.01, 2.75, 4.26], [1.22, 10.68, 2.31], [9.91, 6.5, 1.92], [6.87, 6.8, 5.76], [0.18, 7.17, 6.35], [4.02, 1.84, 5.85], [0.91, 5.29, 0.67], [8.31, 10.09, 3.62], [8.26, 2.05, 11.01], [9.0, 8.56, 5.97], [5.88, 5.66, 9.89], [9.41, 3.26, 6.89], [9.35, 5.92, 7.67], [7.64, 3.26, 2.66], [3.45, 0.78, 8.29], [9.32, 0.9, 2.03], [10.26, 1.01, 8.69], [2.21, 7.07, 4.36], [10.03, 3.73, 9.75], [5.56, 0.79, 10.53], [2.38, 10.73, 5.55], [10.17, 9.66, 9.72], [10.13, 9.45, 1.35], [8.7, 0.59, 6.31], [0.12, 10.0, 6.96], [10.37, 3.37, 1.46], [1.68, 2.11, 4.22], [4.87, 6.37, 4.07], [0.59, 5.05, 3.35], [4.72, 2.65, 3.34], [7.42, 4.07, 8.6], [0.15, 1.02, 0.17], [3.62, 8.55, 1.8], [2.6, 3.61, 7.39], [1.64, 2.16, 9.44], [6.58, 9.65, 7.03], [7.35, 6.07, 2.92], [5.36, 6.41, 1.19], [6.11, 0.07, 4.84], [3.23, 5.41, 2.1], [7.74, 7.41, 0.37], [6.46, 0.89, 2.23], [0.69, 1.53, 6.51], [0.53, 4.52, 5.99], [4.7, 3.08, 8.94], [9.22, 5.56, 4.91], [1.09, 8.14, 8.6], [1.25, 7.6, 1.93], [7.52, 10.11, 0.72], [1.36, 9.18, 11.0], [3.03, 11.12, 0.08], [10.15, 6.93, 10.27], [6.1, 1.31, 7.43]]}}, "density": {"method": "The volume that VASP's r²SCAN gave after the learned potential's quench.", "known_error": "Against 31 measured amorphous metals it was 3% high on average, and its root-mean-square error in a change was 9%.", "g_per_cm3": 16.4}, "resistivity": {"method": "Calculated by the Kubo–Greenwood formula, in r²SCAN without spin, by our plane-wave PAW DFT code, at 500 eV on a shifted 3×3×3 mesh. The formula's delta function is broadened to a half-width of 0.1 eV at 1/e of its height. The conductivity is averaged over the axes. The structure is VASP's relaxed one, with no thermal motion, so the temperature enters only by the Fermi function. Spin–orbit coupling, localisation beyond the cell, and a real sample's impurities, voids and surfaces are left out.", "known_error": "It narrowly missed our bar on 93 measured amorphous metals with under 40% of Mn, Fe and Co. It was about 10% low on average, and the root-mean-square error of the logarithm was 26% (32% among films), against 53% for one constant. By a split made afterwards, the 71 that are based on transition metals give 21% against 28%, with 83% of clearly different pairs in the right order, where our bar is 85%. All ten that measure over 300 µΩ cm came out at 0.4 to 0.7 of that. Only one of the 93 held nitrogen, and none was a boride or phosphide of an early transition metal.", "at_300_k_microohm_cm": 161.0, "at_other_broadenings_microohm_cm": {"0.05 eV": 170.0, "0.2 eV": 156.0, "0.4 eV": 155.0}, "notes_on_the_results": {"cautions": ["Among the checked alloys that were calculated at 100 to 200 µΩ cm, one constant did as well as this method (22%), so a small difference from another such alloy may not be real."]}}, "density_of_states": {"method": "Our sums over the same levels, in r²SCAN without spin, by our plane-wave PAW DFT code, each broadened by exp(−x²/s²) with s = 0.15 eV, and counting both spins.", "known_error": "It wasn't checked against measurements. A measured Sommerfeld coefficient is larger than the bare one, by the electrons' coupling to vibrations and spins.", "at_the_fermi_level_per_ev_and_atom": 0.45}, "run_times": ["r²SCAN ground state and Kubo–Greenwood sums in our DFT code (100 atoms): 184 s on 16 vCPUs (AMD EPYC)."]}